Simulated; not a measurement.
{"formula": "Ti2MoFe", "space_group": "P4/mmm", "property": "electric field gradients and quadrupole couplings", "method": {"name": "r²SCAN", "program": "dft", "known_error": "In our tests on 74 crystals, none a known magnet or with a U, 83 quadrupole couplings lay typically 10% from the measured ones, but small ones can be far off, and in four salts with nearly degenerate d orbitals Fe's Mössbauer splittings were mostly 1.6 to 3 times too large."}, "notes": ["The gradients are for atoms at rest. Vzz is the tensor's principal value of largest size. A coupling is the size of eQVzz/h, for the isotope's tabulated quadrupole moment Q (Stone, IAEA, INDC(NDS)-0833, 2021).", "The gradients are those of the magnetic state, whose order, uneven filling of the orbitals or slight distortion can give a site a gradient or an asymmetry that the structure's symmetry forbids. Where it makes a site's atoms differ, the largest is given. An NQR line leaves out the hyperfine field of that order, which would split it.", "The remaining notes are on the crystal's structure and ground state.", "r²SCAN puts the magnetic metals Cr, Fe and Co too low in energy beside many of their compounds, so one that has been made can seem unstable, most of all where that element is among its competing phases.", "r²SCAN can give a metal moments that are too large, or that the real one lacks, and can choose the wrong order."], "caution": "Some of these results are doubtful; see the notes after them.", "structure": {"cell": {"a": 3.091, "c": 6.158}, "sites": [["Ti", "2g", 0, 0, 0.2588], ["Mo", "1c", 0.5, 0.5, 0], ["Fe", "1d", 0.5, 0.5, 0.5]], "relaxed_in": "r²SCAN", "starting_structure": "a calculated one from the Alexandria database"}, "values": {"sites": {"Ti": {"Vzz_1e21_V_per_m2": 0.82, "asymmetry": 0.0, "Vzz_axis": "along c", "isotope": "49Ti", "quadrupole_coupling_size_MHz": 4.89, "highest_NQR_line_MHz": 1.05}, "Mo": {"Vzz_1e21_V_per_m2": 1.58, "asymmetry": 0.0, "isotope": "95Mo", "quadrupole_coupling_size_MHz": 0.841, "highest_NQR_line_MHz": 0.252}, "Fe": {"Vzz_1e21_V_per_m2": -1.82, "asymmetry": 0.0}}}, "ground_state": {"method": "r²SCAN", "program": "dft", "energy_above_hull_meV_per_atom": 85, "magnetic_order": "antiferromagnetic"}, "notes_on_the_results": {"notes": ["At Mo and Fe, a coarser mesh of k-points may change the gradient by up to a quarter, or by 0.04 × 10²¹ V/m² where it is small."]}, "run_times": {"this_property": ["r²SCAN single point with electric field gradients, 4 runs (8 atoms, spin-polarised): from 24 s (1,734 k-points) to 3.7 min (3,380 k-points) on 16 vCPUs (AMD EPYC), summing to 8.1 min."]}}